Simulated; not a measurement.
{"formula": "MgZn2O3", "space_group": "Imm2", "property": "point defect", "of": {"defect": "interstitial Zn"}, "method": {"name": "DD-RSH-CAM supercell at one k-point, with the atoms held where r²SCAN left them after a search in PBEsol, and corrected for its size", "program": "VASP 6.6.1, with our DFT code for the band gap and the permittivities, and pydefect 0.10.1 for the correction"}, "notes": ["Charges from +2 to 0 were calculated, in a supercell of 54 atoms whose images lie 9.6 Å apart. There, at one mean-value k-point, away from Γ, VASP relaxed six defect structures with PBEsol, and then, with r²SCAN, the best at each charge that the defect held. A relaxation stops, often at its first step in the second functional, once it is predicted to gain under 4 meV more in the first or 8 meV in the second, and that gain is counted. One that runs out of steps may have up to 50 meV left. The size correction (after Kumagai and Oba) uses a static permittivity of 7.5 to 7.8 by axis.", "Only its likeliest places were calculated, so a lower one may have been missed.", "The remaining notes are on the crystal's structure and ground state.", "The gap of an oxide of Zn, Cd, In or tetravalent Sn in r²SCAN is often half the real one."], "caution": "Some of these results are doubtful; see the notes after them.", "structure": {"cell": {"a": 3.231, "b": 9.662, "c": 4.536}, "sites": [["Mg", "2a", 0, 0, 0], ["Zn", "4d", 0, 0.3333, 0.9961], ["O", "2b", 0, 0.5, 0.7443], ["O", "4d", 0, 0.1656, 0.7481]], "relaxed_in": "r²SCAN", "starting_structure": "a calculated one from the Alexandria database"}, "values": {"stable_charges": null, "transition_levels": null}, "ground_state": {"method": "r²SCAN", "program": "our DFT code", "energy_above_hull_meV_per_atom": 47, "magnetic_order": "none"}, "notes_on_the_results": {"notes": ["VASP then ran DD-RSH-CAM on three of the defect's structures and on the perfect cell, with the atoms held. Those are the states that were stable in r²SCAN or might become so, and the hybrid hasn't tested any other charge. The valence-band top is the perfect cell's highest level, moved by r²SCAN's step from its k-point to the true top, and the gap of 4.9 eV is DD-RSH-CAM's by our DFT code. DD-RSH-CAM's share of exact exchange falls from 100% at short range to 27% at long range, which is the inverse of the crystal's electronic permittivity, and is half way between at 0.3 Å.", "Its levels in DD-RSH-CAM aren't settled, since at a charge of +1 and 0 a carrier has a wide orbital, which in so small a cell gains up to 0.6 eV too much by exchange with itself.", "Counting from the valence-band top, the study from r²SCAN's energies, in HSE06's gap of 3.2 eV, has (+2/+1) at 3.09 eV; (+1/0) not settled. That puts (+2/+1) 0.12 eV below HSE06's conduction-band bottom.", "These further numbers aren't settled. By DD-RSH-CAM's own states, at +2, +1 and 0, (+2/+1) lies 0.63 eV below the conduction-band bottom, and (+1/0) lies 0.17 eV below the conduction-band bottom. The energy of so spread an electron depends on the cell. At its one k-point, the perfect crystal's lowest empty level lies 1.01 eV above the conduction-band bottom, and the electron gains up to 0.56 eV by exchange with itself."], "on_the_method": {"known_error": "This sort of defect wasn't checked systematically, but donors' levels deeper than 0.1 eV were 0.4 eV from measured ones on average, and anion vacancies' 0.2 eV."}}, "run_times": {"this_property": ["Our DFT code, r²SCAN DFPT permittivity and Born charges with their ground state (6 atoms, 192 k-points, further k-points of its own for the field's response): 43 s on 4 vCPUs (AMD EPYC).", "Our DFT code, RPA@r²SCAN dielectric matrix at one q-point with its ground state (6 atoms, 9 k-points, 635 empty bands, 150 eV screening cutoff): 15 s on 4 vCPUs (AMD EPYC).", "Our DFT code, DD-RSH-CAM single point (6 atoms, 135 k-points): 20 s on 16 vCPUs (AMD EPYC).", "Our DFT code, DD-RSH-CAM's screened stand-in single point with band energies (6 atoms, 135 k-points, bands at 1 k-point): 29 s on 16 vCPUs (AMD EPYC).", "Our DFT code, r²SCAN single point (6 atoms, 128 k-points): 6 s on 4 vCPUs (AMD EPYC).", "Our DFT code, HSE06 single point with band energies (6 atoms, 135 k-points, bands at 1 k-point): 20 s on 16 vCPUs (AMD EPYC).", "Our DFT code, r²SCAN single point with band energies (6 atoms, 243 k-points, bands at 4 k-points): 9 s on 4 vCPUs (AMD EPYC).", "Our DFT code, r²SCAN DFPT Γ-point phonons, permittivity and Born charges with their ground state (6 atoms, 192 k-points, further k-points of its own for the field's response): 48 s on 4 vCPUs (Intel Xeon 6975P-C).", "pydefect, finite-size charge corrections, 8 runs: 2 to 3 s each on 4 vCPUs, summing to 19 s.", "Its runs, timed or not, include those on the perfect crystal, and the semilocal search for the defect's structures."]}}